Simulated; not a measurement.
{"fragment": "F", "formula": "F", "face": "RuAl(110)", "about": "Part of a network of reactions for the thermal atomic layer deposition of RuAl on itself. The slab was cut from the crystal at rev-vdW-DF2's lattice (a = 2.993 Å), and is 6.3 Å thick, with its lowest 50% of atoms held and Al and Ru outermost. In rev-vdW-DF2 its surface energy is 42% above that of the lowest face that was tried, (100), at chemical potentials midway between those of the film's equilibria with its two neighbouring solids. In rev-vdW-DF2's tests of this slab with Cl, CO and an adatom, a finer k-mesh than the energies' moved an energy of adsorption by up to 0.007 eV (0.4%), a wider cell (where the site was the same) by 0.01 eV (0.6%), and more held layers by 0.05 eV (2.7%), where the percentages are of those energies' mean size. The clean slab has no moment in rev-vdW-DF2, but r²SCAN+rVV10 has a magnetic state that is 1 meV an atom lower, which isn't used.", "method": "Plane-wave PAW DFT. rev-vdW-DF2 made the structures and vibrations, from starts that learned potentials proposed, and r²SCAN+rVV10, optB88-vdW and RPBE are single points on those structures. optB88-vdW is close kin to rev-vdW-DF2, so their agreement shows little, and RPBE has no dispersion, so it binds large fragments too weakly. A star marks what is adsorbed. Each fragment is alone in its cell on a clean face, where a film that grows is crowded and rough. Energies are electronic, with no zero-point energy unless they say so. The slab is Al32Ru32, with its lowest 32 atoms held, in a cell of 1.01 nm² by 20 Å, with a dipole correction. Its k-mesh is 2×2 shifted for structures and 3×3 for energies, which are extrapolated from a Gaussian smearing of 0.2 eV. Each energy had a search for lower electronic states. rev-vdW-DF2's also tested for a magnet, and the other methods have spin only where it found one. Free molecules and solids were relaxed in rev-vdW-DF2 too, in cells and meshes of their own, and each method has one cutoff for them and the slab. Atoms count as bonded within 1.22 times the sum of their covalent radii plus 0.1 Å, and hollows of different stacking aren't told apart. Wavenumbers are with the slab held still, so by the reduced mass the stretch of a bond to one of its atoms is too low, by up to about half where that atom is much the lighter.", "search": "The learned potential PET-MAD relaxed 32 starts, which were made by docking it at random sites. Another learned potential relaxed 48 more starts. DFT relaxed 3 of the proposed structures.", "known_errors": ["Against 9 binding energies of H, O and small molecules on Ru, Rh and Ir, derived from measurements, the mean absolute error was 0.33 eV (29% of the mean size) in rev-vdW-DF2, 0.49 (43%) in r²SCAN+rVV10, 0.33 (29%) in optB88-vdW and 0.29 (25%) in RPBE. In rev-vdW-DF2, all of them were too strong. RPBE's error is mostly that of NH₃ and two alkanes, which it binds too weakly or not at all. In rev-vdW-DF2, 7 differences between them of over 0.2 eV (0.61 on average) were 25% off, and 100% had the right sign. So rev-vdW-DF2 missed our pass mark (0.2 eV and 25%, with differences under 50% off and 85% right in sign). Trends between faces are barely tested. No measured case had a halogen, a precursor or a large ligand, or was on Mo or a compound.", "A random 75 early fragments were searched again, about three times as hard and from another seed. In rev-vdW-DF2 that found a state over 0.1 eV lower (3% of a mean formation energy) in 6 of them, by at most 0.8 eV. The larger ones among them had had about 50 to 65 starts on PET-MAD, where later ones have 112."], "adsorption_energy_eV": {"reaction": "F(g) → F*", "unpaired_electrons_in_the_gas": 1, "rev-vdW-DF2": -4.77, "r²SCAN+rVV10": -4.58, "optB88-vdW": -4.78, "RPBE": -4.18, "range": "0.60 eV, 13% of their mean size (0.20 eV without RPBE)", "signs": "agree"}, "formation_energy_eV": {"reaction": "HF(g) → F* + 0.5 H2(g)", "rev-vdW-DF2": -0.88, "r²SCAN+rVV10": -0.91, "optB88-vdW": -0.98, "RPBE": -0.5, "range": "0.48 eV, 59% of their mean size (0.10 eV without RPBE)", "signs": "agree"}, "desorption": {"about": "Whole, by detailed balance with an ideal gas, assuming that every collision sticks with no barrier, on 15 sites a nm². It may react sooner. The adsorbate's atoms vibrate harmonically on a rigid slab, with imaginary modes and those under 50 cm⁻¹ raised to that, which understates the entropy of what is loosely bound.", "°C": [200, 300, 400], "rev-vdW-DF2_zero_point_change_on_adsorbing_eV": 0.04, "free_energy_of_adsorption_at_10_Pa_eV": {"rev-vdW-DF2": [-3.79, -3.59, -3.39], "r²SCAN+rVV10": [-3.6, -3.4, -3.19], "optB88-vdW": [-3.8, -3.59, -3.39], "RPBE": [-3.2, -3.0, -2.8]}, "log10_rate_constant_per_s": {"rev-vdW-DF2": [-36.1, -27.3, -21.2], "r²SCAN+rVV10": [-34.1, -25.6, -19.7], "optB88-vdW": [-36.2, -27.4, -21.2], "RPBE": [-29.8, -22.2, -16.8], "range": [6.4, 5.2, 4.4], "range_without_RPBE": [2.1, 1.8, 1.5]}}, "in_rev-vdW-DF2": {"bonded": "F to 2 Al", "bonds_to_the_slab_Å": {"F1–Al(s)": [1.96, 1.96]}, "bader_charge_e": -0.92, "work_function_eV": {"clean": 4.91, "with_it": 4.98}, "largest_move_of_a_slab_atom_Å": 0.19, "wavenumbers_cm-1": "85 159 335", "poses_and_their_eV_above_it_on_the_structures_mesh": [["F to 2 Al", 0.0], ["F to 1 Al", 0.04]], "structure_Å": "F1 0.00 0.00 1.41; Al(s) 0.82 1.18 0.07; Al(s) -0.84 -1.16 0.07"}, "run_times": ["a search for a fragment's poses with the learned potential PET-MAD (65 atoms): 66 s on 16 vCPUs (Intel Xeon).", "relaxations with a learned potential, and not DFT (65 atoms): 5 s on one shared H100.", "rev-vdW-DF2 relaxation of a slab, 4 runs (64 to 65 atoms): 22 to 115 s each on 16 vCPUs (AMD EPYC, Intel Xeon).", "rev-vdW-DF2 single point on a slab, with a search for lower electronic states, 4 runs (64 to 65 atoms): 14 to 599 s each on 16 vCPUs (AMD EPYC, Intel Xeon).", "r²SCAN+rVV10 single point on a slab, with a search for lower electronic states, 2 runs (64 to 65 atoms): 76 to 145 s each on 16 vCPUs (AMD EPYC, Intel Xeon).", "optB88-vdW single point on a slab, with a search for lower electronic states, 2 runs (64 to 65 atoms): 32 to 49 s each on 16 vCPUs (Intel Xeon).", "RPBE single point on a slab, with a search for lower electronic states, 2 runs (64 to 65 atoms): 35 to 48 s each on 16 vCPUs (Intel Xeon).", "rev-vdW-DF2 force constants of an adsorbate by finite differences in the DFT code (65 atoms): 63 s on 16 vCPUs (AMD EPYC)."]}